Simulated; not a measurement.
{"what": "The passage of one Cr atom through monolayer h-BN with no defect, at 2% biaxial tension.", "series": ["Metals through monolayer h-BN with no defect, at 2% biaxial tension (the metal changes)", "Cr through monolayer h-BN with no defect, under biaxial tension (the strain changes)"], "method": "Plane-wave PAW DFT in our DFT code, with a smooth cutoff about 510 eV, Gaussian smearing of 0.01 eV, a dipole correction and a search for lower electronic states at each minimum and top. Structures, and every value that names no other method, are from r²SCAN+rVV10 on Γ alone, at its own lattice constant. The values of HSE06+rVV10, rev-vdW-DF2, RPBE are single points at those structures, and not their own minima or saddles. HSE06's rVV10 has our DFT code's own fitted damping. RPBE has no dispersion. The periodic cell is neutral, with one guest, and the sheet free-standing, with no substrate, metal film or field. Energies are static, with no zero-point or thermal terms, and with collinear spin and no spin–orbit coupling.", "search": "The learned potential PET-MAD-S 1.6 proposed the structures: it dropped the atom on up to ten spots of each face (or of one, where they're alike) and put it at 16 random places in the sheet, all within 2.3 Å of the cell's middle, and relaxed 7 ways through, of which 2 had their minima relaxed in DFT. The minima and tops given here were then relaxed in r²SCAN+rVV10, with every atom free and the cell fixed, the tops by a climbing elastic band. The atom was also dropped on any of the usual sites that those lacked in r²SCAN+rVV10 itself. The path is the lowest over all those hops, which may be joined through copies by symmetry. Hops that looked far lower than the highest weren't climbed. No path was tried on which the atom stays behind in place of one of the sheet's, so a lower route may exist.", "lab_check": "The barriers are unchecked, as we found no measured one for a metal's passage through a known opening. Against related measurements, mostly on supported sheets or bulk crystals, r²SCAN+rVV10 missed two of our marks. Taking a top under the free atom's energy plus 0.3 eV as passable, it gave 4 of 5 reported outcomes (3 of them inferred with DFT's help), but not the only one that was blocked, Au at bilayer silica. For K on graphene it gave a binding 46% (0.46 eV) stronger, and a height just over 7% lower, than those on graphite, against marks of 25% and 7%. It met our marks on 6 bond lengths in graphene's holes (1.2% off on average; 4 are EXAFS fits of N-doped carbon powders) and on adatoms' sites and magnetism (5 of 6 right, but not Co's site).", "known_errors": "The search can miss a lower path or minimum. A second one, with other random starts and twice the effort, moved 5 of 58 random cases' barriers by over 0.1 eV: one down by 0.4 eV (53%), and four up by 8 to 14%. Another learned potential led DFT to a barrier over 0.1 eV lower in 2 of 27 (by 4 to 5%), and to such a deeper minimum in 1 of 28 (by 7% of its binding). Cells about twice as large moved 10 barriers by 0.05 eV on average (1.5% of their mean, but 45% of the smallest), and their binding energies by up to 7%, though the cases that depend most on the k-mesh weren't among them. In 4 cases VASP, on the same structures, differed by up to 0.02 eV in the barrier (at most 8%) and up to 0.13 eV in the binding energy (29% of that one).", "definitions": "A minimum counts if the guest has pulled none of the sheet's atoms from its place, or else only where no other was found. A landing is the lowest such one that an atom dropped from that side relaxed into, which can lie within the sheet, or at which the proposed paths stopped at over 0.5 Å from the middle on that side, if the way from there has the same top. A barrier is the path's top over that landing, so it leaves out the energy to get away again afterwards. The binding energy is the free atom's and the empty sheet's, less that of the deepest minimum that counts, which needn't lie on the path. A height is over the sheet's middle plane, as that lies about the atom. The solid metal is antiferromagnetic bcc Cr.", "empty_sheet": {"cell": "B36N36", "unstrained_lattice_constant_A": 2.499, "faces_are_alike": true, "widest_straight_channel_radius_to_the_nuclei_A": 1.47, "buckling_A": 0.0, "cell_moment_muB": {"r²SCAN+rVV10": 0.0, "HSE06+rVV10": 0.0, "rev-vdW-DF2": 0.0, "RPBE": 0.0}, "highest_filled_and_lowest_empty_level_from_the_upper_vacuum_eV": {"r²SCAN+rVV10": [-6.12, -0.92], "HSE06+rVV10": [-6.66, -1.05]}}, "free_atom_moment_muB": {"r²SCAN+rVV10": 6.0, "HSE06+rVV10": 6.0, "rev-vdW-DF2": 6.0, "RPBE": 6.0}, "outcome": "In r²SCAN+rVV10 the cell's moment is 6 μB at the upper landing and 4 at the top, so the barrier assumes that the spin changes freely on the way.", "energies": {"barrier_from_above_eV": {"r²SCAN+rVV10": 5.59, "HSE06+rVV10": 5.98, "rev-vdW-DF2": 5.33, "RPBE": 5.54}, "binding_energy_eV": {"r²SCAN+rVV10": 0.28, "HSE06+rVV10": 0.2, "rev-vdW-DF2": 0.27, "RPBE": -0.12}, "top_over_the_free_atom_eV": {"r²SCAN+rVV10": 5.31, "HSE06+rVV10": 5.78, "rev-vdW-DF2": 5.06, "RPBE": 5.66}, "deepest_minimum_over_the_solid_metal_eV": {"r²SCAN+rVV10": 3.47}, "top_over_the_solid_metal_eV": {"r²SCAN+rVV10": 9.06}}, "agreement": {"barrier_from_above": "The 4 functionals span 0.65 eV (12% of r²SCAN+rVV10's value), and agree on the sign.", "binding_energy": "The 4 functionals span 0.40 eV (143% of r²SCAN+rVV10's value), and differ in sign.", "top_over_the_free_atom": "The 4 functionals span 0.72 eV (14% of r²SCAN+rVV10's value), and agree on the sign."}, "rates": {"about": "log₁₀ of the passages a second of an atom at the upper landing, by Arrhenius's law with an assumed, and not calculated, attempt frequency of 10¹³ per second. It leaves out getting away on the far side, and the atom's leaving by easier ways.", "at_100_C": {"r²SCAN+rVV10": -62.5, "HSE06+rVV10": -67.8, "rev-vdW-DF2": -59.0, "RPBE": -61.8, "spread_in_decades": 8.8}, "at_400_C": {"r²SCAN+rVV10": -28.9, "HSE06+rVV10": -31.8, "rev-vdW-DF2": -26.9, "RPBE": -28.5, "spread_in_decades": 4.9}}, "landing_from_above": {"height_A": 2.57, "nearest_neighbours_A": {"N": [2.56]}, "guest_hirshfeld_moment_muB": 5.62, "guest_bader_charge_e": 0.12, "largest_move_of_a_sheet_atom_A": 0.01, "cell_moment_muB": {"r²SCAN+rVV10": 6.0, "HSE06+rVV10": 6.0, "rev-vdW-DF2": 6.0, "RPBE": 6.0}, "highest_filled_and_lowest_empty_level_from_the_upper_vacuum_eV": {"r²SCAN+rVV10": [-3.71, -1.52], "HSE06+rVV10": [-4.04, -1.68]}}, "top_of_the_path": {"height_A": -0.34, "nearest_neighbours_A": {"N": [1.82, 1.85, 1.98], "B": [2.14]}, "guest_hirshfeld_moment_muB": 3.1, "guest_bader_charge_e": 1.3, "sheet_bonds_opened": ["B–N from 1.47 to 3.19 Å", "B–N from 1.47 to 3.52 Å"], "largest_move_of_a_sheet_atom_A": 2.29, "cell_moment_muB": {"r²SCAN+rVV10": 4.0, "HSE06+rVV10": 4.0, "rev-vdW-DF2": 4.0, "RPBE": 4.0}, "highest_filled_and_lowest_empty_level_from_the_upper_vacuum_eV": {"r²SCAN+rVV10": [-4.56, -2.83], "HSE06+rVV10": [-5.49, -2.57]}, "energy_of_bending_the_sheet_alone_eV": 11.72}, "path": {"about": "From above to below, in r²SCAN+rVV10. Energies count from the landing from above, and the images' include the smearing's entropy.", "steps": [{"minimum_eV": 0.0, "height_A": 2.57, "nearest_neighbours_A": {"N": [2.56]}}, {"hop": "climbed", "top_eV": 5.59, "images_height_A": [2.57, 2.58, 1.69, 1.14, -0.34, -1.53, -2.28, -2.6, -2.57], "images_eV": [0.0, 0.02, 3.14, 4.61, 5.59, 4.85, 0.21, 0.01, 0.0], "images_cell_moment_muB": [6.0, 6.0, 4.0, 4.0, 4.0, 4.0, 6.0, 6.0, 6.0]}, {"minimum_eV": 0.0, "height_A": -2.57, "nearest_neighbours_A": {"N": [2.56]}}], "higher_paths_tops_eV": [6.43]}, "structures": {"about": "Cartesian positions in Å, from r²SCAN+rVV10, of the guest and of 24 of the sheet's atoms about its way.", "cell": [[15.296, 0.0, 0.0], [-7.648, 13.247, 0.0], [0.0, 0.0, 14.0]], "empty": ["B 0.00 1.47 0.00", "N 1.27 0.74 0.00", "B -1.27 3.68 0.00", "N 0.00 2.94 0.00", "N -1.27 5.15 0.00", "B 2.55 -2.94 0.00", "B 1.27 -0.74 0.00", "N 2.55 -1.47 0.00", "B 2.55 1.47 0.00", "N 3.82 0.74 0.00", "B 1.27 3.68 0.00", "N 2.55 2.94 0.00", "N 1.27 5.15 0.00", "B 3.82 -0.74 0.00", "N -3.82 0.74 0.00", "B -2.55 -2.94 0.00", "B -3.82 -0.74 0.00", "N -2.55 -1.47 0.00", "B -2.55 1.47 0.00", "N -1.27 0.74 0.00", "N -2.55 2.94 0.00", "B 0.00 -2.94 0.00", "B -1.27 -0.74 0.00", "N 0.00 -1.47 0.00"], "landing_from_above": ["Cr -1.27 0.75 2.57", "B 0.01 1.48 0.01", "N 1.28 0.74 0.00", "B -1.27 3.68 0.00", "N 0.00 2.95 0.00", "N -1.27 5.15 0.00", "B 2.55 -2.94 0.00", "B 1.28 -0.74 0.00", "N 2.55 -1.47 0.00", "B 2.55 1.47 0.00", "N 3.83 0.74 0.00", "B 1.28 3.68 0.00", "N 2.55 2.94 0.00", "N 1.28 5.15 0.00", "B 3.83 -0.74 0.00", "N -3.83 0.74 0.00", "B -2.55 -2.95 0.00", "B -3.83 -0.74 0.00", "N -2.55 -1.47 0.00", "B -2.56 1.48 0.01", "N -1.27 0.74 0.01", "N -2.55 2.95 0.00", "B 0.00 -2.95 0.00", "B -1.27 -0.75 0.01", "N 0.00 -1.47 0.00"], "top_of_the_path": ["Cr -0.15 1.61 0.10", "B -0.05 2.44 2.08", "N 1.41 0.64 -0.12", "B -1.31 3.81 0.35", "N 0.04 3.36 1.00", "N -1.28 5.21 0.08", "B 2.56 -2.98 -0.11", "B 1.30 -0.79 -0.18", "N 2.57 -1.52 -0.12", "B 2.58 1.43 0.06", "N 3.86 0.72 0.02", "B 1.35 3.81 0.40", "N 2.54 2.95 0.23", "N 1.30 5.21 0.07", "B 3.83 -0.76 -0.05", "N -3.88 0.69 -0.07", "B -2.57 -3.00 -0.12", "B -3.85 -0.79 -0.11", "N -2.60 -1.56 -0.16", "B -2.61 1.37 -0.16", "N -1.49 0.56 -0.54", "N -2.49 2.91 0.10", "B 0.00 -2.97 -0.17", "B -1.34 -0.84 -0.33", "N -0.01 -1.51 -0.26"]}, "run_times": ["relaxation with r²SCAN+rVV10 in our DFT code (2 atoms): 4 s on 8 vCPUs (AMD EPYC).", "starting structures, relaxed by the learned potential PET-MAD-S 1.6 (72 atoms): 57 s on 4 vCPUs (AMD EPYC).", "r²SCAN+rVV10 relaxations in our DFT code, with searches for lower electronic states, 7 runs (72 to 73 atoms): 24 to 150 s each on 16 vCPUs (AMD EPYC).", "a search for resting places and paths, by the learned potential PET-MAD-S 1.6 (73 atoms): 1,576 s on 8 vCPUs (AMD EPYC).", "r²SCAN+rVV10 climbing elastic band in our DFT code, with a search for lower electronic states at its top, 2 runs (73 atoms): 907 to 2,189 s each on 16 vCPUs (AMD EPYC, Intel Xeon).", "single points in our DFT code, with searches for lower electronic states, by r²SCAN+rVV10, rev-vdW-DF2, RPBE, 4 runs (1 to 73 atoms): 37 to 199 s each on 16 vCPUs (AMD EPYC, Intel Xeon).", "HSE06+rVV10 single point in our DFT code, started from r²SCAN+rVV10's, with searches for lower electronic states, 3 runs (1 to 73 atoms): 13 to 23 s each on one H100.", "single points in our DFT code, with searches for lower electronic states, by r²SCAN+rVV10 (72 atoms): 141 s on 16 vCPUs (Intel Xeon).", "HSE06+rVV10 single point in our DFT code, started from r²SCAN+rVV10's, with searches for lower electronic states (72 atoms): 16 s on one H200.", "r²SCAN+rVV10 relaxation of the solid metal in our DFT code (2 atoms): 12 s on 8 vCPUs (AMD EPYC)."]}